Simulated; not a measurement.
{"material": "amorphous Ta₀.₈Mg₀.₂O₂.₂ on Si", "family": "amorphous insulators on silicon, germanium and other cubic channels", "design": {"channel": "Si", "host": "Ta", "guest": "Mg", "share": 0.2, "nitrogen": 0}, "what": "one periodic stack of amorphous Ta₀.₈Mg₀.₂O₂.₂ and Si(001), with two interfaces", "formula": "Mg7Ta28O93Si88", "method": "A stack is periodic, with two abrupt interfaces on Si(001), and has no native oxide, interlayer, hydrogen or fixed charge. The insulator has just enough extra anions to take the electrons of the faces' cut bonds. The insulator was melted and quenched between the faces by the learned potential PET-MAD, with every mass set to 25 u, under restraints that keep the channel whole, its back bonds free of anions, the anions apart and the film unpolarised. Then r²SCAN relaxed it for up to about eight steps at one k-point, with the channel's inner planes held, and lined up the two sides by the potentials at their atoms. The insulator's edges are medians over 6 cells of the glass alone, which PET-MAD quenched and r²SCAN relaxed. They are from PBE0 with 1/ε∞ of exact exchange, in one snapshot of PET-MAD's zero-point and 300 K vibrations. The channel's edges are HSE06's at r²SCAN's lattice, with the valence edge raised as spin–orbit coupling raises r²SCAN's. The code is our DFT code, but for the channel's lattice and spin–orbit shift and the glass's ε∞, which are VASP's.", "check_against_measurements": {"summary": "This method failed its check, against internal photoemission from one group on 12 channels and photoemission from seven groups on silicon. Between channels, a change in the insulator's conduction edge over the channel's valence edge was 0.68 eV off (root mean square), where 0.5 was allowed and predicting no change gives 0.70. A change of insulator was 0.69 eV off for electrons, against 0.64, and 0.87 for holes, against 0.92. Without silica, both were about twice as far off as predicting no change. Against internal photoemission, the conduction edges of insulators other than silica lay 0.5 eV too low on silicon, on average, and 0.5 eV too high on germanium. Barriers for holes were 0.7 eV too high on average, and Al₂O₃'s and HfO₂'s on silicon 0.9 to 2.3 eV too high. Nine of the alloy channels weren't compared, SiGe among them. The channel's gap, which the barrier for electrons subtracts, is unchecked, as are the density, the permittivity and the bonds.", "properties": {}}, "caveats": ["The potential feels no long-range field, and it sets where the ions near the interface end up, and so the interface's dipole. Melting eight pairs again in r²SCAN moved their mean barriers by up to 0.7 eV, and the standard errors leave that out.", "A stack has a gap if r²SCAN gives it over 0.3 eV at its one k-point. The others are averaged in, and the mean is unsound if they are the majority.", "By our own rule, a cell is partly crystallised if its cations' strongest Bragg peak is over half a perfect crystal's. Glassy ones have 0.15 to 0.4 of it, and some lie between.", "The hybrid's gaps of these glasses can miss those of real films by about 2 eV either way. Silica's is 9.9 eV against a measured 8.9 (Afanas'ev and Stesmans, 2000)."], "against_photoemission": "This very pair wasn't compared. In the check's Ta₂O₅ on Si, the barrier for holes is 0.53 eV above one group's measured value. This design may miss by another amount.", "this_stack": {"electron_barrier_ev": 1.433, "hole_barrier_ev": 3.361, "r2scan_gap_at_one_k_point_ev": 1.274}, "mean_of_all_stacks": {"electron_barrier_ev": 0.893, "hole_barrier_ev": 3.902, "percent_with_a_gap": 90.0}, "partly_crystallised": false, "strongest_bragg_peak_of_the_cations": 0.304, "mean_atom_of_the_channel_faces": {"bonds_to_insulator_anions": 2.0, "bonds_to_insulator_cations": 0.0, "bonds_along_the_face": 0.0, "share_with_under_four_bonds": 0.0}, "largest_force_left_ev_angstrom": 0.069, "quench_ps": 13.8, "structure_from_learned_potential": {"lattice_angstrom": [[10.88, 0.0, 0.0], [0.0, 10.88, 0.0], [0.0, 0.0, 32.163]], "sites_fractional": [["Si", 0.9714, 0.9732, 0.4247], ["Si", 0.2705, 0.2717, 0.4197], ["Si", 0.0137, 0.5227, 0.4245], ["Si", 0.2386, 0.7107, 0.4269], ["Si", 0.5296, 0.0042, 0.4245], ["Si", 0.7244, 0.2224, 0.4262], ["Si", 0.4727, 0.4804, 0.4233], ["Si", 0.7607, 0.771, 0.4199], ["Si", 0.1199, 0.3767, 0.3814], ["Si", 0.3798, 0.1178, 0.3839], ["Si", 0.1295, 0.8689, 0.3868], ["Si", 0.3705, 0.6172, 0.3783], ["Si", 0.6212, 0.3697, 0.3839], ["Si", 0.8722, 0.1225, 0.3829], ["Si", 0.6281, 0.8779, 0.3761], ["Si", 0.8733, 0.6253, 0.3811], ["Si", 0.9975, 0.2478, 0.3398], ["Si", 0.2488, 0.9967, 0.3414], ["Si", 0.0024, 0.7514, 0.3399], ["Si", 0.245, 0.4962, 0.3369], ["Si", 0.4985, 0.2472, 0.3395], ["Si", 0.7532, 0.0035, 0.3367], ["Si", 0.4976, 0.7479, 0.3381], ["Si", 0.7472, 0.4966, 0.3403], ["Si", 0.125, 0.125, 0.296], ["Si", 0.375, 0.375, 0.296], ["Si", 0.125, 0.625, 0.296], ["Si", 0.375, 0.875, 0.296], ["Si", 0.625, 0.125, 0.296], ["Si", 0.875, 0.375, 0.296], ["Si", 0.625, 0.625, 0.296], ["Si", 0.875, 0.875, 0.296], ["Si", 0.0, 0.0, 0.2537], ["Si", 0.25, 0.25, 0.2537], ["Si", 0.0, 0.5, 0.2537], ["Si", 0.25, 0.75, 0.2537], ["Si", 0.5, 0.0, 0.2537], ["Si", 0.75, 0.25, 0.2537], ["Si", 0.5, 0.5, 0.2537], ["Si", 0.75, 0.75, 0.2537], ["Si", 0.125, 0.375, 0.2114], ["Si", 0.375, 0.125, 0.2114], ["Si", 0.125, 0.875, 0.2114], ["Si", 0.375, 0.625, 0.2114], ["Si", 0.625, 0.375, 0.2114], ["Si", 0.875, 0.125, 0.2114], ["Si", 0.625, 0.875, 0.2114], ["Si", 0.875, 0.625, 0.2114], ["Si", 0.0, 0.25, 0.1691], ["Si", 0.25, 0.0, 0.1691], ["Si", 0.0, 0.75, 0.1691], ["Si", 0.25, 0.5, 0.1691], ["Si", 0.5, 0.25, 0.1691], ["Si", 0.75, 0.0, 0.1691], ["Si", 0.5, 0.75, 0.1691], ["Si", 0.75, 0.5, 0.1691], ["Si", 0.125, 0.125, 0.1268], ["Si", 0.375, 0.375, 0.1268], ["Si", 0.125, 0.625, 0.1268], ["Si", 0.375, 0.875, 0.1268], ["Si", 0.625, 0.125, 0.1268], ["Si", 0.875, 0.375, 0.1268], ["Si", 0.625, 0.625, 0.1268], ["Si", 0.875, 0.875, 0.1268], ["Si", 0.9927, 0.0038, 0.0827], ["Si", 0.2449, 0.2524, 0.085], ["Si", 0.9956, 0.502, 0.0844], ["Si", 0.247, 0.7525, 0.0845], ["Si", 0.4997, 0.9992, 0.0853], ["Si", 0.7506, 0.2491, 0.0848], ["Si", 0.4967, 0.5051, 0.0836], ["Si", 0.7425, 0.7553, 0.0819], ["Si", 0.121, 0.3754, 0.0422], ["Si", 0.3678, 0.1209, 0.0458], ["Si", 0.1182, 0.8762, 0.0422], ["Si", 0.3678, 0.6276, 0.0407], ["Si", 0.6269, 0.3781, 0.0445], ["Si", 0.8616, 0.1221, 0.0381], ["Si", 0.6141, 0.8816, 0.0377], ["Si", 0.8639, 0.622, 0.0415], ["Si", 0.9801, 0.2648, 0.0009], ["Si", 0.2647, 0.9811, 0.0017], ["Si", 0.0074, 0.7304, 0.0027], ["Si", 0.2179, 0.5241, 0.9993], ["Si", 0.4988, 0.2466, 0.0086], ["Si", 0.6984, 0.0379, 0.9922], ["Si", 0.4712, 0.7681, 0.9967], ["Si", 0.7688, 0.4708, 0.9976], ["O", 0.459, 0.9966, 0.7972], ["Ta", 0.9368, 0.053, 0.6744], ["O", 0.7053, 0.334, 0.5464], ["O", 0.8204, 0.1669, 0.6895], ["O", 0.1651, 0.2575, 0.7026], ["O", 0.9501, 0.7772, 0.9592], ["O", 0.1744, 0.8121, 0.9218], ["Ta", 0.2045, 0.127, 0.7386], ["O", 0.0277, 0.8546, 0.841], ["O", 0.3591, 0.7177, 0.7948], ["Ta", 0.615, 0.0345, 0.8088], ["O", 0.1117, 0.6276, 0.993], ["Ta", 0.6017, 0.1084, 0.9062], ["O", 0.5199, 0.7285, 0.5341], ["O", 0.002, 0.0202, 0.472], ["O", 0.7658, 0.6606, 0.8098], ["O", 0.5284, 0.7064, 0.9571], ["O", 0.9119, 0.8326, 0.7606], ["Ta", 0.0121, 0.9359, 0.7911], ["Ta", 0.7469, 0.7351, 0.7526], ["Ta", 0.3941, 0.6351, 0.8468], ["O", 0.5673, 0.9956, 0.6456], ["O", 0.4931, 0.9103, 0.4617], ["Ta", 0.9661, 0.2506, 0.8122], ["O", 0.5412, 0.2289, 0.6118], ["Ta", 0.4506, 0.3194, 0.7324], ["O", 0.3261, 0.7213, 0.4684], ["O", 0.2344, 0.0357, 0.8793], ["O", 0.8551, 0.6444, 0.7144], ["O", 0.4773, 0.5237, 0.8132], ["O", 0.8644, 0.3014, 0.7652], ["O", 0.6254, 0.1141, 0.4397], ["Mg", 0.4396, 0.6021, 0.7578], ["O", 0.9172, 0.0729, 0.804], ["O", 0.6024, 0.162, 0.8487], ["O", 0.9975, 0.9818, 0.9127], ["Mg", 0.0899, 0.4349, 0.5711], ["O", 0.8246, 0.3081, 0.8457], ["Ta", 0.0965, 0.1145, 0.9118], ["O", 0.7944, 0.5577, 0.5358], ["O", 0.5159, 0.7492, 0.6394], ["O", 0.8327, 0.9312, 0.6527], ["O", 0.2168, 0.3279, 0.8947], ["O", 0.3599, 0.8718, 0.9805], ["O", 0.6877, 0.8688, 0.7935], ["O", 0.6159, 0.6271, 0.7498], ["O", 0.0707, 0.4862, 0.694], ["O", 0.7173, 0.0102, 0.9432], ["O", 0.2443, 0.5599, 0.8573], ["Ta", 0.5537, 0.3403, 0.5705], ["Mg", 0.5986, 0.5905, 0.919], ["O", 0.2139, 0.4741, 0.5221], ["O", 0.3026, 0.6824, 0.5775], ["O", 0.6794, 0.7337, 0.4601], ["Ta", 0.7296, 0.2589, 0.7304], ["O", 0.5138, 0.5555, 0.4644], ["Mg", 0.1625, 0.1182, 0.5951], ["O", 0.8877, 0.8143, 0.544], ["O", 0.358, 0.4652, 0.7291], ["O", 0.1204, 0.7967, 0.5028], ["O", 0.8878, 0.5543, 0.6265], ["O", 0.4458, 0.5058, 0.899], ["O", 0.327, 0.0959, 0.6171], ["O", 0.1996, 0.2427, 0.5528], ["O", 0.3243, 0.553, 0.6537], ["Ta", 0.2245, 0.4071, 0.6737], ["O", 0.0265, 0.1192, 0.634], ["O", 0.5691, 0.2167, 0.7005], ["Ta", 0.7911, 0.3816, 0.8974], ["O", 0.9593, 0.4163, 0.909], ["O", 0.355, 0.8151, 0.8662], ["O", 0.6902, 0.494, 0.8709], ["O", 0.127, 0.6135, 0.4388], ["Mg", 0.3223, 0.8899, 0.8087], ["O", 0.6034, 0.3669, 0.7604], ["Ta", 0.9034, 0.5147, 0.6817], ["O", 0.4184, 0.3389, 0.9795], ["Ta", 0.6661, 0.8525, 0.6494], ["O", 0.2474, 0.4815, 0.9523], ["O", 0.7804, 0.2855, 0.4681], ["O", 0.7475, 0.7463, 0.6099], ["O", 0.0472, 0.0319, 0.72], ["O", 0.7241, 0.4974, 0.9503], ["O", 0.0375, 0.6302, 0.8874], ["Ta", 0.0155, 0.9122, 0.5196], ["O", 0.4664, 0.2341, 0.9092], ["O", 0.6597, 0.9538, 0.8641], ["O", 0.5157, 0.4964, 0.5914], ["O", 0.0283, 0.1912, 0.8665], ["O", 0.1111, 0.2084, 0.7817], ["O", 0.6891, 0.1188, 0.7643], ["Ta", 0.7054, 0.7833, 0.8502], ["O", 0.0907, 0.9933, 0.5603], ["Ta", 0.4175, 0.6301, 0.6131], ["Ta", 0.5085, 0.7339, 0.48], ["O", 0.3355, 0.0657, 0.7009], ["O", 0.2126, 0.2292, 0.4649], ["O", 0.6761, 0.8273, 0.7064], ["O", 0.0335, 0.6126, 0.5652], ["O", 0.2261, 0.0414, 0.9567], ["O", 0.0453, 0.4124, 0.8276], ["O", 0.3693, 0.376, 0.4403], ["O", 0.352, 0.2179, 0.7631], ["Ta", 0.2749, 0.3193, 0.5115], ["O", 0.0379, 0.2085, 0.9583], ["O", 0.1648, 0.3789, 0.6227], ["O", 0.8758, 0.3673, 0.9895], ["O", 0.87, 0.8648, 0.4353], ["O", 0.4446, 0.3039, 0.5269], ["O", 0.4714, 0.994, 0.9177], ["Ta", 0.0084, 0.7939, 0.903], ["O", 0.3788, 0.3006, 0.6736], ["O", 0.7823, 0.4009, 0.6928], ["O", 0.7136, 0.2447, 0.9203], ["O", 0.5655, 0.703, 0.8681], ["O", 0.9408, 0.4775, 0.4661], ["O", 0.8269, 0.7718, 0.8886], ["Mg", 0.1939, 0.6577, 0.5298], ["Ta", 0.1024, 0.4662, 0.878], ["Ta", 0.3682, 0.3705, 0.9225], ["O", 0.1853, 0.9685, 0.7783], ["Ta", 0.3149, 0.918, 0.9117], ["O", 0.5861, 0.1439, 0.984], ["Ta", 0.441, 0.1224, 0.6558], ["Ta", 0.8411, 0.4017, 0.509], ["O", 0.9616, 0.3453, 0.5406], ["Ta", 0.8694, 0.6629, 0.5739], ["Mg", 0.6552, 0.4967, 0.8092]]}, "structure_after_r2scan": {"lattice_angstrom": [[10.88, 0.0, 0.0], [0.0, 10.88, 0.0], [0.0, 0.0, 32.163]], "sites_fractional": [["Si", 0.9716, 0.9768, 0.4241], ["Si", 0.2722, 0.2738, 0.4179], ["Si", 0.0218, 0.5278, 0.4223], ["Si", 0.2426, 0.7177, 0.4255], ["Si", 0.5338, 0.0068, 0.4249], ["Si", 0.7273, 0.2244, 0.4263], ["Si", 0.4749, 0.485, 0.4219], ["Si", 0.7637, 0.7741, 0.4203], ["Si", 0.1226, 0.3787, 0.3801], ["Si", 0.3824, 0.1185, 0.3842], ["Si", 0.1308, 0.8735, 0.387], ["Si", 0.3726, 0.6214, 0.3775], ["Si", 0.6239, 0.3716, 0.3843], ["Si", 0.8725, 0.1248, 0.3826], ["Si", 0.6304, 0.88, 0.3765], ["Si", 0.8752, 0.6281, 0.3813], ["Si", 0.9983, 0.2489, 0.3392], ["Si", 0.2504, 0.9987, 0.341], ["Si", 0.0038, 0.7535, 0.3398], ["Si", 0.2474, 0.4984, 0.3362], ["Si", 0.5005, 0.2487, 0.3396], ["Si", 0.7544, 0.0047, 0.3363], ["Si", 0.5006, 0.7505, 0.3378], ["Si", 0.7493, 0.4983, 0.3402], ["Si", 0.125, 0.125, 0.296], ["Si", 0.375, 0.375, 0.296], ["Si", 0.125, 0.625, 0.296], ["Si", 0.375, 0.875, 0.296], ["Si", 0.625, 0.125, 0.296], ["Si", 0.875, 0.375, 0.296], ["Si", 0.625, 0.625, 0.296], ["Si", 0.875, 0.875, 0.296], ["Si", 0.0, 0.0, 0.2537], ["Si", 0.25, 0.25, 0.2537], ["Si", 0.0, 0.5, 0.2537], ["Si", 0.25, 0.75, 0.2537], ["Si", 0.5, 0.0, 0.2537], ["Si", 0.75, 0.25, 0.2537], ["Si", 0.5, 0.5, 0.2537], ["Si", 0.75, 0.75, 0.2537], ["Si", 0.125, 0.375, 0.2114], ["Si", 0.375, 0.125, 0.2114], ["Si", 0.125, 0.875, 0.2114], ["Si", 0.375, 0.625, 0.2114], ["Si", 0.625, 0.375, 0.2114], ["Si", 0.875, 0.125, 0.2114], ["Si", 0.625, 0.875, 0.2114], ["Si", 0.875, 0.625, 0.2114], ["Si", 0.0, 0.25, 0.1691], ["Si", 0.25, 0.0, 0.1691], ["Si", 0.0, 0.75, 0.1691], ["Si", 0.25, 0.5, 0.1691], ["Si", 0.5, 0.25, 0.1691], ["Si", 0.75, 0.0, 0.1691], ["Si", 0.5, 0.75, 0.1691], ["Si", 0.75, 0.5, 0.1691], ["Si", 0.125, 0.125, 0.1268], ["Si", 0.375, 0.375, 0.1268], ["Si", 0.125, 0.625, 0.1268], ["Si", 0.375, 0.875, 0.1268], ["Si", 0.625, 0.125, 0.1268], ["Si", 0.875, 0.375, 0.1268], ["Si", 0.625, 0.625, 0.1268], ["Si", 0.875, 0.875, 0.1268], ["Si", 0.9967, 0.0005, 0.0828], ["Si", 0.2478, 0.2511, 0.085], ["Si", 0.9999, 0.4993, 0.0841], ["Si", 0.2503, 0.7495, 0.0839], ["Si", 0.5032, 0.9968, 0.0855], ["Si", 0.7538, 0.2471, 0.085], ["Si", 0.4988, 0.5037, 0.0835], ["Si", 0.7463, 0.7531, 0.0822], ["Si", 0.1284, 0.3751, 0.0412], ["Si", 0.3746, 0.1219, 0.0463], ["Si", 0.1235, 0.8749, 0.0411], ["Si", 0.3723, 0.6255, 0.0392], ["Si", 0.6327, 0.3785, 0.0448], ["Si", 0.8684, 0.1208, 0.0384], ["Si", 0.6214, 0.8808, 0.0379], ["Si", 0.8702, 0.6222, 0.0413], ["Si", 0.9879, 0.2626, 0.0015], ["Si", 0.2743, 0.9819, 0.0026], ["Si", 0.0146, 0.7278, 0.0017], ["Si", 0.224, 0.5224, 0.997], ["Si", 0.5082, 0.2449, 0.009], ["Si", 0.7084, 0.037, 0.9936], ["Si", 0.4805, 0.7676, 0.9972], ["Si", 0.7781, 0.4684, 0.9987], ["O", 0.4753, 0.0037, 0.7987], ["Ta", 0.9626, 0.0755, 0.6648], ["O", 0.7159, 0.3486, 0.5435], ["O", 0.8456, 0.1654, 0.6925], ["O", 0.1944, 0.2868, 0.6984], ["O", 0.9584, 0.7757, 0.9578], ["O", 0.1918, 0.8149, 0.9241], ["Ta", 0.2227, 0.1533, 0.731], ["O", 0.0572, 0.8548, 0.8425], ["O", 0.3723, 0.7284, 0.7959], ["Ta", 0.6328, 0.0412, 0.8078], ["O", 0.1159, 0.6235, 0.9903], ["Ta", 0.624, 0.1096, 0.9065], ["O", 0.5203, 0.7252, 0.5363], ["O", 0.0042, 0.0314, 0.4705], ["O", 0.7717, 0.6612, 0.8036], ["O", 0.5356, 0.7108, 0.956], ["O", 0.9343, 0.8431, 0.7602], ["Ta", 0.0348, 0.9384, 0.7932], ["Ta", 0.7639, 0.7483, 0.7479], ["Ta", 0.4145, 0.6413, 0.8459], ["O", 0.5905, 0.0191, 0.6426], ["O", 0.4991, 0.9112, 0.4626], ["Ta", 0.9909, 0.2556, 0.8128], ["O", 0.5589, 0.2509, 0.6095], ["Ta", 0.4758, 0.3425, 0.7286], ["O", 0.332, 0.7268, 0.4674], ["O", 0.2533, 0.0343, 0.8807], ["O", 0.8756, 0.6502, 0.7138], ["O", 0.5033, 0.5392, 0.8101], ["O", 0.8821, 0.3091, 0.7677], ["O", 0.6286, 0.1165, 0.4411], ["Mg", 0.4567, 0.6242, 0.7559], ["O", 0.9412, 0.0783, 0.8042], ["O", 0.6271, 0.1651, 0.8491], ["O", 0.0144, 0.9831, 0.9132], ["Mg", 0.1107, 0.4413, 0.5661], ["O", 0.8513, 0.3135, 0.8475], ["Ta", 0.1142, 0.115, 0.9128], ["O", 0.8112, 0.5685, 0.5332], ["O", 0.5393, 0.7814, 0.6285], ["O", 0.8572, 0.9592, 0.6397], ["O", 0.2407, 0.3217, 0.8949], ["O", 0.3721, 0.8755, 0.9814], ["O", 0.7071, 0.8774, 0.7908], ["O", 0.6211, 0.6662, 0.7392], ["O", 0.1074, 0.5154, 0.6892], ["O", 0.7318, 0.0088, 0.9445], ["O", 0.2691, 0.5577, 0.8567], ["Ta", 0.5628, 0.3546, 0.5658], ["Mg", 0.6165, 0.5965, 0.919], ["O", 0.2328, 0.4897, 0.5171], ["O", 0.3058, 0.7149, 0.5737], ["O", 0.6813, 0.7362, 0.4608], ["Ta", 0.7546, 0.2696, 0.7298], ["O", 0.5145, 0.561, 0.4635], ["Mg", 0.1819, 0.1379, 0.5907], ["O", 0.907, 0.8254, 0.5434], ["O", 0.3839, 0.4904, 0.7241], ["O", 0.13, 0.8127, 0.4986], ["O", 0.9129, 0.5679, 0.6247], ["O", 0.4671, 0.5071, 0.8988], ["O", 0.3459, 0.1167, 0.6142], ["O", 0.2092, 0.266, 0.5498], ["O", 0.3612, 0.5809, 0.6446], ["Ta", 0.2634, 0.4447, 0.6674], ["O", 0.035, 0.1653, 0.6254], ["O", 0.5951, 0.2389, 0.6975], ["Ta", 0.8135, 0.3851, 0.8995], ["O", 0.9824, 0.4189, 0.9107], ["O", 0.3734, 0.8156, 0.868], ["O", 0.7156, 0.4985, 0.8717], ["O", 0.1332, 0.6192, 0.4381], ["Mg", 0.3336, 0.9018, 0.8099], ["O", 0.6311, 0.3871, 0.7574], ["Ta", 0.9365, 0.5283, 0.6796], ["O", 0.4267, 0.3371, 0.9796], ["Ta", 0.6934, 0.8755, 0.6432], ["O", 0.2561, 0.4831, 0.9492], ["O", 0.7892, 0.2884, 0.4671], ["O", 0.7712, 0.7546, 0.608], ["O", 0.0903, 0.051, 0.7045], ["O", 0.7352, 0.4979, 0.9512], ["O", 0.0646, 0.6316, 0.889], ["Ta", 0.0298, 0.9276, 0.5184], ["O", 0.493, 0.2385, 0.9093], ["O", 0.6813, 0.9549, 0.8622], ["O", 0.5223, 0.5131, 0.5823], ["O", 0.0532, 0.1891, 0.8657], ["O", 0.1282, 0.2189, 0.777], ["O", 0.7021, 0.1335, 0.7639], ["Ta", 0.7242, 0.7851, 0.8466], ["O", 0.1128, 0.0055, 0.5586], ["Ta", 0.4425, 0.6655, 0.5997], ["Ta", 0.5125, 0.7363, 0.4808], ["O", 0.3637, 0.0889, 0.6978], ["O", 0.2153, 0.2343, 0.4636], ["O", 0.7167, 0.8506, 0.6991], ["O", 0.0525, 0.6202, 0.5608], ["O", 0.2417, 0.0448, 0.9573], ["O", 0.0726, 0.4124, 0.8307], ["O", 0.3704, 0.3807, 0.4389], ["O", 0.3753, 0.2432, 0.7585], ["Ta", 0.2879, 0.333, 0.5066], ["O", 0.0486, 0.2073, 0.9588], ["O", 0.1979, 0.4086, 0.618], ["O", 0.8841, 0.3652, 0.9887], ["O", 0.8709, 0.8691, 0.4366], ["O", 0.4547, 0.3073, 0.5229], ["O", 0.4899, 0.9988, 0.9174], ["Ta", 0.0291, 0.7949, 0.9031], ["O", 0.4057, 0.3249, 0.6697], ["O", 0.8304, 0.4023, 0.6922], ["O", 0.7389, 0.2433, 0.9205], ["O", 0.5863, 0.7064, 0.8674], ["O", 0.952, 0.4815, 0.4643], ["O", 0.8509, 0.7709, 0.8826], ["Mg", 0.2046, 0.6718, 0.5251], ["Ta", 0.1295, 0.4671, 0.8813], ["Ta", 0.3897, 0.3707, 0.9221], ["O", 0.1978, 0.975, 0.776], ["Ta", 0.3349, 0.9186, 0.9135], ["O", 0.5983, 0.1448, 0.9842], ["Ta", 0.4644, 0.1436, 0.6518], ["Ta", 0.8529, 0.4082, 0.5071], ["O", 0.9726, 0.3537, 0.5395], ["Ta", 0.89, 0.6706, 0.5712], ["Mg", 0.6781, 0.4934, 0.8111]]}, "definitions": "The barrier for holes is the channel's valence edge less the insulator's, and that for electrons is the insulator's conduction edge less the channel's. By our own rule, the glass's valence edge passes over one filled level for every 20 anions, which in oxides usually puts it 0.2 to 0.7 eV under the highest, and with nitrogen can put it further. Its conduction edge passes over up to as many empty levels that are spread over fewer than ten atoms.", "run_times": ["r²SCAN and HSE06 on the channel's crystal in our DFT code (8 atoms): 26 s on 16 vCPUs (Intel Xeon).", "melt, quench and vibrations of the glass with PET-MAD, 6 runs (96 atoms): 1,979 to 2,067 s each on 4 vCPUs (AMD EPYC).", "r²SCAN relaxation of the glass in our DFT code, 6 runs (96 atoms): 147 to 316 s each on 16 vCPUs (AMD EPYC).", "levels of the glass in our DFT code, once with HSE06 and twice with dielectric-dependent PBE0, 6 runs (96 atoms): 260 to 437 s each on 16 vCPUs (AMD EPYC, Intel Xeon).", "melt and quench of the insulator on the channel with PET-MAD, 10 runs (216 atoms): 671 to 1,313 s each on 16 vCPUs (AMD EPYC).", "r²SCAN relaxation of the stack in our DFT code, 10 runs (216 atoms): 101 to 351 s each on 16 vCPUs (AMD EPYC, Intel Xeon)."]}